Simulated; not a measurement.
{"formula": "BaSr2PbS4", "space_group": "Imma", "property": "spin–orbit splittings at the band edges", "method": {"name": "r²SCAN with spin–orbit coupling", "program": "dft", "known_error": "In our tests on 11 semiconductors with no atom heavier than tellurium, r²SCAN's split-off energies were typically 5% under the measured ones (in Carrier and Wei, arXiv:cond-mat/0403409), while its gaps are usually too narrow, and its spin splittings have had only one test against measurement (Sakano et al., arXiv:1205.3005)."}, "notes": ["The bands, and so the gap, were made self-consistent with spin–orbit coupling, with no atom moved.", "The crystal has an inversion, which with time reversal keeps every level twofold, so no band's spins are split.", "The ground state's gap with the coupling is from another run, whose band edges were sought in another way.", "Coordinates of k are in the reciprocal axes of the conventional cell.", "The remaining notes are on the crystal's structure and ground state.", "The gap in r²SCAN+rVV10 is typically 20 to 30% too narrow, by our tests.", "With spin–orbit coupling a gap in r²SCAN+rVV10 is usually too narrow, so it needn't be nearer the real one than the gap without."], "values": {"r²SCAN_gap_without_the_coupling_eV": 2.77, "r²SCAN_gap_with_the_coupling_eV": 2.49, "valence_top_at": "zone-boundary point k = (0.5, 0, 0.5)", "conduction_bottom_at": "zone-boundary point k = (0.5, 0, 0.5)", "valence_spin_splitting_meV": 0, "valence_spin_splitting_coefficient_α_eV_Å": 0, "conduction_spin_splitting_meV": 0, "conduction_spin_splitting_coefficient_α_eV_Å": 0}, "structure": {"cell": {"a": 8.622, "b": 8.634, "c": 12.19}, "sites": [["Ba", "4c", 0.25, 0.25, 0.25], ["Sr", "4a", 0, 0, 0], ["Sr", "4d", 0.25, 0.25, 0.75], ["Pb", "4b", 0, 0, 0.5], ["S", "8h", 0, 0.0101, 0.7509], ["S", "8i", 0.2483, 0.25, 0.9951]], "relaxed_in": "r²SCAN+rVV10", "starting_structure": "a calculated one from the Alexandria database"}, "ground_state": {"method": "r²SCAN+rVV10", "program": "dft", "energy_above_hull_meV_per_atom": 24, "magnetic_order": "none"}, "notes_on_the_results": {"notes": ["Without the coupling, the conduction edge at Γ has three levels within 130 meV. With it, the second pair of levels there lies 15 meV higher than the first, and the third 131 meV higher. The closest fit to one threefold level has a split-off energy of 100 meV, with the reverse of the coupling's sign in p orbitals. That doesn't count as a value, since the fit misses one of the levels by 46 meV.", "Without the coupling, the valence edge isn't a threefold level that lies clear of the other bands, so it gets no split-off energy."]}, "run_times": {"this_property": ["r²SCAN single point, 2 runs (16 atoms): 13 s (3×3×3 k-mesh) and 53 s (108 k-points) on 4 vCPUs (Intel Xeon).", "r²SCAN single point with band energies, 2 runs (16 atoms, 3×3×3 k-mesh): 12 s (bands at 56 k-points) and 17 s (bands at 31 k-points) on 16 vCPUs (Intel Xeon).", "r²SCAN single point with band energies (16 atoms, 3×3×3 k-mesh, bands at 15 k-points): 33 s on 4 vCPUs (Intel Xeon).", "r²SCAN+SOC single point with band energies (16 atoms, 3×3×3 k-mesh, with a search for the band edges over many further k-points): 16 s on 16 vCPUs (Intel Xeon).", "Together these used 19 vCPU-minutes."]}}